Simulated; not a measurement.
{"formula": "PdSi", "space_group": "Pnma", "property": "plasma frequency and Fermi velocity", "method": {"name": "r²SCAN", "program": "The DFT code and BoltzTraP2 26.3.1", "known_error": "In our tests on 28 metals, its plasma frequencies missed the measured ones by 13% in the median and were mostly too high, most of all in the magnets Fe and FeSn, at 1.7 and 2.6 times the measured."}, "notes": ["BoltzTraP2 interpolated the bands from 295 irreducible k-points. The sums over the Fermi surface are at 300 K, without spin–orbit coupling. The plasma frequency is Drude's, unscreened. All electrons are taken to have one mean free path λ, which isn't calculated. Correlations that make electrons heavier are left out."], "structure": {"cell": {"a": 5.582, "b": 3.45, "c": 6.132}, "sites": [["Pd", "4c", 0.0029, 0.25, 0.1912], ["Si", "4c", 0.1761, 0.25, 0.5723]], "relaxed_in": "r²SCAN", "starting_structure": "a measured one from the Crystallography Open Database"}, "values": {"plasma_frequency_eV": 5.45, "rms_fermi_velocity_1e5_m_per_s": 8.29, "resistivity_times_mean_free_path_1e-16_ohm_m2": 14.2, "lowest_plasma_frequency_eV": 5.02, "highest_plasma_frequency_eV": 6.02, "resistivity_times_mean_free_path_along_best_axis_1e-16_ohm_m2": 11.3, "resistivity_times_mean_free_path_along_worst_axis_1e-16_ohm_m2": 17.4}, "ground_state": {"method": "r²SCAN", "program": "dft", "energy_above_hull_meV_per_atom": 2, "magnetic_order": "none"}, "notes_on_the_results": {"notes": ["The plasma frequency is 6.02 eV along a, 5.25 along b and 5.02 along c, with a root mean square of 5.45.", "The resistivity times λ is 11.3 × 10⁻¹⁶ Ω m² along a, 15.3 along b and 17.4 along c, with a harmonic mean of 14.2."]}, "run_times": {"this_property": ["r²SCAN single point with band energies (8 atoms, 400 k-points, bands at 117 k-points): 16 s on 4 vCPUs (AMD EPYC).", "r²SCAN single point with band energies, 2 runs (8 atoms, 400 k-points): 6 s (bands at 320 k-points) and 8 s (bands at 295 k-points) on 16 vCPUs (AMD EPYC).", "BoltzTraP2, band interpolation and Boltzmann transport, 2 runs (8 atoms, 4 bands): 8 s (117 irreducible k-points) and 9 s (295 irreducible k-points) on 4 vCPUs (AMD EPYC).", "Together these used 5.9 vCPU-minutes."]}}